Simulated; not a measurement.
{"formula": "Sr3Co2TiO9", "space_group": "C2", "property": "magnetic ground state among collinear orders", "method": {"name": "r²SCAN+U (U = 2.3 eV on Co and 1.4 eV on Ti)", "program": "dft", "known_error": "On oxides and halides with a U in our tests, it told rightly whether a magnet has a net moment or is an antiferromagnet in 158 of 184, missed measured ordered moments by 0.3 μB on average, and gave an order to 10 of 11 that really have none. Its competing phases and elements may have used any of our builds. Put on one zero, their energies agreed within 0.13 meV per atom in nine of ten, but about one magnetic run in fifty ended in another state."}, "notes": ["The moments are spins alone, and a site's is that within a sphere whose radius is about 0.4 of its atom's shortest bond.", "A label such as O5 counts that element's sites, in the structure's order.", "Moments that are too large can reverse the polarisation's sign, as they do in iron.", "With a U, an order of the d orbitals can distort a crystal far more than it really does."], "caution": "Some of these results are doubtful; see the notes after them.", "structure": {"cell": {"a": 9.523, "b": 5.466, "c": 6.691, "beta": 91}, "sites": [["Sr", "2a", 0, 0, 0], ["Sr", "4c", 0.1655, 0.4964, 0.3301], ["Co", "4c", 0.1671, 0.4962, 0.8332], ["Ti", "2b", 0, 0.0031, 0.5], ["O", "2a", 0, 0.5157, 0], ["O", "4c", 0.0845, 0.2282, 0.6697], ["O", "4c", 0.0913, 0.7212, 0.6675], ["O", "4c", 0.1626, 0.9815, 0.3317], ["O", "4c", 0.2448, 0.2803, 0.0006]], "relaxed_in": "r²SCAN+U (U = 2.3 eV on Co and 1.4 eV on Ti)", "starting_structure": "a calculated one from the Alexandria database"}, "values": {"magnetic_order": "ferromagnetic", "kind_of_order_is_decided_in_this_method": true, "net_moment_μB_per_formula_unit": 6.06, "magnetisation_T": 0.41, "site_moments_μB": {"Co": 2.39, "Ti": 0.04, "O5": 0.13, "O1": -0.09, "O3": 0.17, "O2": 0.06}, "spin_polarisation_at_fermi_level_percent": -19, "list_of_orders": [{"order": "parallel spins", "energy_meV_per_magnetic_atom": 0}, {"order": "spins opposed in none of the Co–Co pairs at 3.85 Å, none at 3.92 Å and all at 5.43 Å", "energy_meV_per_magnetic_atom": 13.7}, {"order": "spins opposed in none of the Co–Co pairs at 3.85 Å, half at 3.92 Å and none at 5.43 Å", "energy_meV_per_magnetic_atom": 39}, {"order": "spins opposed in none of the Co–Co pairs at 3.85 Å, all at 3.92 Å and none at 5.43 Å", "energy_meV_per_magnetic_atom": 55}, {"order": "spins opposed in all of the Co–Co pairs at 3.85 Å, all at 3.92 Å and none at 5.43 Å", "energy_meV_per_magnetic_atom": 148}]}, "ground_state": {"method": "r²SCAN+U", "program": "dft", "energy_above_hull_meV_per_atom": 50}, "notes_on_the_results": {"notes": ["By their coarse meshes of k-points, the list's energies can be several meV off.", "The polarisation is averaged over about 0.1 eV, and is negative since it favours the minority spin.", "The crystal's relaxation began in space group P-3m1 with 15 atoms in the primitive cell, and didn't keep that symmetry.", "The pairs that O bridges at over 140° are Co–O–Co at 3.85 Å (173°) and 3.92 Å (174°).", "This is the lowest state found from 11 collinear starts. The list's distances and energies, per Co, are from rougher runs with fewer k-points, on the structure relaxed from parallel spins. With the two compared states relaxed and with the full k-points, the best other state lies 13.8 meV per Co higher. The list leaves out further states, from +59 up.", "The electrons with a U may settle in several states, and this is the lowest that a search found in this cell. The orbitals with a U have less symmetry than the starting structure, and the atoms were free to follow. A run that starts from free atoms' orbitals, with high parallel spins, ends instead in another metallic state with moments of 1.3 μB. That lies 15 meV per atom above the lowest state that a search of the orbitals finds, with both on a starting guess that a learned potential had relaxed and DFT hadn't.", "The minority spin has a gap of 0.72 eV, with the Fermi level within 0.05 eV of its lower edge.", "The crystal comes out as a metal with its U, which suits insulators: a U favours moments, and an order of charges or orbitals that would open a gap can be missed."]}}